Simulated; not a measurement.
{"formula": "Pd8Sb", "space_group": "I4/mmm", "property": "plasma frequency and Fermi velocity", "method": {"name": "r²SCAN", "program": "The DFT code and BoltzTraP2 26.3.1", "known_error": "In our tests on 28 metals, its plasma frequencies missed the measured ones by 13% in the median and were mostly too high, most of all in the magnets Fe and FeSn, at 1.7 and 2.6 times the measured."}, "notes": ["BoltzTraP2 interpolated the bands from 357 irreducible k-points. The sums over the Fermi surface are at 300 K, without spin–orbit coupling. The plasma frequency is Drude's, unscreened. All electrons are taken to have one mean free path λ, which isn't calculated. Correlations that make electrons heavier are left out."], "values": {"plasma_frequency_eV": 4.81, "rms_fermi_velocity_1e5_m_per_s": 3.66, "resistivity_times_mean_free_path_1e-16_ohm_m2": 9.39, "lowest_plasma_frequency_eV": 4.68, "highest_plasma_frequency_eV": 5.06, "resistivity_times_mean_free_path_along_best_axis_1e-16_ohm_m2": 8.64, "resistivity_times_mean_free_path_along_worst_axis_1e-16_ohm_m2": 9.82}, "structure": {"cell": {"a": 8.316, "c": 4.012}, "sites": [["Pd", "8h", 0.333, 0.333, 0], ["Pd", "8i", 0.3338, 0, 0], ["Sb", "2a", 0, 0, 0]], "relaxed_in": "r²SCAN", "starting_structure": "a calculated one from the Alexandria database"}, "ground_state": {"method": "r²SCAN", "program": "dft", "energy_above_hull_meV_per_atom": 1, "magnetic_order": "none"}, "notes_on_the_results": {"notes": ["The plasma frequency is 4.68 eV in the ab plane and 5.06 along c, with a root mean square of 4.81. On their own k-mesh, these sums have 1.02 states per eV and atom at the Fermi level.", "The resistivity times λ is 9.82 × 10⁻¹⁶ Ω m² in the ab plane and 8.64 along c, with a harmonic mean of 9.39."]}, "run_times": {"this_property": ["r²SCAN single point with band energies, 2 runs (9 atoms, 320 k-points): 16 s (bands at 78 k-points) and 20 s (bands at 150 k-points) on 4 vCPUs (AMD EPYC).", "r²SCAN single point with band energies, 3 runs (9 atoms, 320 k-points): from 14 s (bands at 320 k-points) to 16 s (bands at 357 k-points) on 16 vCPUs (AMD EPYC), summing to 45 s.", "BoltzTraP2, band interpolation and Boltzmann transport, 3 runs (9 atoms): from 8 s (8 bands, 150 irreducible k-points) to 9 s (7 bands, 78 irreducible k-points) on 4 vCPUs (Intel Xeon), summing to 25 s.", "Together these used 16 vCPU-minutes."]}}